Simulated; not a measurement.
{"formula": "C9H13ClCuN2O3", "space_group": "P2_1", "property": "magnetic ground state among collinear orders", "method": {"name": "r²SCAN+rVV10", "program": "dft", "known_error": "On insulators without a U in our tests, it told rightly whether a magnet has a net moment or is an antiferromagnet in 124 of 135, missed measured ordered moments by 0.4 μB on average, and gave an order to 9 of 22 that really have none. Its competing phases and elements may have used any of our builds. Put on one zero, their energies agreed within 0.13 meV per atom in nine of ten, but about one magnetic run in fifty ended in another state."}, "notes": ["The moments are spins alone, and a site's is that within a sphere whose radius is about 0.4 of its atom's shortest bond.", "A label such as N1 counts that element's sites, in the structure's order.", "r²SCAN binds monovalent Cu in oxides too weakly against divalent Cu and the metal, by about 0.1 eV for each Cu atom in our test against measurement. So it makes Cu₂O unstable against CuO and Cu, though the real one is stable. r²SCAN binds monovalent Cu in halides too weakly against divalent Cu and the metal, by 0.3 to 0.5 eV for each Cu atom in our tests against measurement. So it makes the real CuCl, CuBr and CuI unstable, and halides with less Cu too stable.", "Without a U, the gap in r²SCAN+rVV10 of a compound with moments on an open d shell can be several times too narrow."], "caution": "Some of these results are doubtful; see the notes after them.", "values": {"magnetic_order": "ferromagnetic", "kind_of_order_is_decided_in_this_method": false, "net_moment_μB_per_formula_unit": 1.0, "magnetisation_T": 0.043, "site_moments_μB": {"N1": 0.07, "N2": 0.07, "Cu": 0.64, "O2": 0.03, "Cl": 0.05}, "list_of_orders": [{"order": "spins opposed in none of the Cu–Cu pairs at 3.91 Å, all at 7.17 Å and half at 9.80 Å", "energy_meV_per_magnetic_atom": -0.8}, {"order": "spins opposed in none of the Cu–Cu pairs at 3.91 Å, all at 7.17 Å and none at 9.80 Å", "energy_meV_per_magnetic_atom": -0.8}, {"order": "spins opposed in none of the Cu–Cu pairs at 3.91 Å, all at 7.17 Å and all at 9.80 Å", "energy_meV_per_magnetic_atom": -0.8}, {"order": "spins opposed in all of the Cu–Cu pairs at 3.91 Å, none at 7.17 Å and all at 9.80 Å", "energy_meV_per_magnetic_atom": -0.6}, {"order": "parallel spins", "energy_meV_per_magnetic_atom": 0}]}, "structure": {"cell": {"a": 3.914, "b": 19.2, "c": 7.167, "beta": 92.82}, "sites": [["N", "2a", 0.0045, 0, 0.2628], ["N", "2a", 0.2064, 0.1255, 0.214], ["H", "2a", -0.0406, 0.7908, 0.1598], ["H", "2a", 0.0712, 0.6612, 0.3617], ["H", "2a", 0.0871, 0.0247, 0.5496], ["H", "2a", 0.1349, 0.2804, 0.5482], ["H", "2a", 0.0877, 0.8953, 0.5616], ["H", "2a", 0.241, 0.3936, 1.009], ["H", "2a", 0.2319, 0.8046, 0.9755], ["H", "2a", 0.322, 0.5445, 0.5431], ["H", "2a", 0.2443, 0.9283, 0.8439], ["H", "2a", 0.3701, 0.8279, 0.2087], ["H", "2a", 0.3888, 0.2959, 0.2419], ["H", "2a", 0.4289, 0.1916, 0.0302], ["H", "2a", 0.4773, 0.9073, 0.5646], ["Cu", "2a", 0.2303, 0.0408, 0.0601], ["C", "2a", -0.0003, 0.8977, 0.0747], ["C", "2a", 0.0522, 0.5435, 0.5776], ["C", "2a", 0.0394, 0.1709, 0.505], ["C", "2a", 0.0833, 0.4343, 0.7444], ["C", "2a", 0.0665, 0.116, 0.3801], ["C", "2a", 0.153, 0.2363, 0.4551], ["C", "2a", 0.1524, 0.8258, 0.1076], ["C", "2a", 0.2929, 0.2455, 0.2821], ["C", "2a", 0.3171, 0.1887, 0.1654], ["O", "2a", 0.2243, 0.4002, 0.6178], ["O", "2a", 0.2281, 0.942, 0.9788], ["O", "2a", 0.2923, 0.8958, 0.6465], ["Cl", "2a", 0.4034, 0.5741, 0.1502]], "relaxed_in": "r²SCAN+rVV10", "starting_structure": "a measured one from the Crystallography Open Database"}, "ground_state": {"method": "r²SCAN+rVV10", "program": "dft", "energy_above_hull_meV_per_atom": 185}, "notes_on_the_results": {"notes": ["By their coarse meshes of k-points, the list's energies can be several meV off.", "The lowest orders that were compared lie within 1 meV per magnetic atom of each other, so in this method the crystal would order only below about 10 K, if at all, unless other pairs of spins couple more strongly.", "Its volume ends 5% smaller than in the measured structure from which it began. The calculation leaves out thermal and zero-point expansion.", "The magnetic order is undecided, since the lowest states are too close to rank with confidence. One of them has opposed spins and no net moment, and the values are for another.", "No state is clearly lower than this one, of those found from 13 collinear starts. The list's distances and energies, per Cu, are from rougher runs with fewer k-points, on the structure relaxed from parallel spins. With the full k-points, and relaxed only where that promised a gain, the best other state lies 0.8 meV per Cu lower. That is so slight that parallel spins are shown by convention. The gap depends on the order: in r²SCAN+rVV10 and on the same k-points, another state, with opposed spins and no net moment, has a gap that is 0.12 eV wider. The list leaves out further states, from −0.6 up."]}}